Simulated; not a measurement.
{"formula": "NbCuZn", "space_group": "P2_1/m", "property": "plasma frequency and Fermi velocity", "method": {"name": "r²SCAN", "program": "The DFT code and BoltzTraP2 26.3.1", "known_error": "In our tests on 28 metals, its plasma frequencies missed the measured ones by 13% in the median and were mostly too high, most of all in the magnets Fe and FeSn, at 1.7 and 2.6 times the measured."}, "notes": ["BoltzTraP2 interpolated the bands from 1695 irreducible k-points. The sums over the Fermi surface are at 300 K, without spin–orbit coupling. The plasma frequency is Drude's, unscreened. All electrons are taken to have one mean free path λ, which isn't calculated. Correlations that make electrons heavier are left out."], "values": {"plasma_frequency_eV": 5.01, "rms_fermi_velocity_1e5_m_per_s": 5.22, "resistivity_times_mean_free_path_1e-16_ohm_m2": 10.9, "lowest_plasma_frequency_eV": 4.15, "highest_plasma_frequency_eV": 5.4, "resistivity_times_mean_free_path_along_best_axis_1e-16_ohm_m2": 9.15, "resistivity_times_mean_free_path_along_worst_axis_1e-16_ohm_m2": 15.5}, "structure": {"cell": {"a": 2.707, "b": 4.34, "c": 7.424, "beta": 95}, "sites": [["Nb", "2e", 0.1834, 0.25, 0.109], ["Cu", "2e", 0.7434, 0.25, 0.4459], ["Zn", "2e", 0.3123, 0.25, 0.7372]], "relaxed_in": "r²SCAN", "starting_structure": "a calculated one from the Alexandria database"}, "ground_state": {"method": "r²SCAN", "program": "dft", "energy_above_hull_meV_per_atom": 108, "magnetic_order": "none"}, "notes_on_the_results": {"notes": ["The plasma frequency is 5.40 eV along b, 5.38 at 2° from the normal to the bc plane and 4.15 at 2° from c, with a root mean square of 5.01. On their own k-mesh, these sums have 0.51 states per eV and atom at the Fermi level.", "The resistivity times λ is 9.15 × 10⁻¹⁶ Ω m² along b, 9.88 normal to the bc plane and 15.5 along c, with a harmonic mean of 10.9."]}, "run_times": {"this_property": ["r²SCAN single point with band energies (6 atoms, 528 k-points, bands at 249 k-points): 27 s on 4 vCPUs (Intel Xeon).", "r²SCAN single point with band energies, 4 runs (6 atoms, 528 k-points): from 13 s (bands at 670 k-points) to 23 s (bands at 1,695 k-points) on 16 vCPUs (Intel Xeon), summing to 68 s.", "BoltzTraP2, band interpolation and Boltzmann transport, 3 runs (6 atoms, 5 bands): from 6 s (670 irreducible k-points) to 12 s (1,695 irreducible k-points) on 4 vCPUs (AMD EPYC), summing to 26 s.", "Together these used 22 vCPU-minutes."]}}